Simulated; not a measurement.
{"formula": "CoRhIO6", "space_group": "P-31c", "property": "relaxed structure and formation energy", "method": {"name": "r²SCAN", "program": "dft", "known_error": "On oxides and halides in our tests, it missed measured formation enthalpies by 0.07 eV per atom and volumes by 1% on average. Its competing phases and elements may have used any of our builds. Put on one zero, their energies agreed within 0.13 meV per atom in nine of ten, but about one magnetic run in fifty ended in another state."}, "notes": ["A learned potential took the relaxation's first steps, and DFT finished it. No distortion of lower symmetry was looked for, except any that an order of spins or orbitals brings, so the crystal may be unstable against one.", "The values with spin–orbit coupling rest on a further run, with no atom moved and the spins started along c. All the others leave it out.", "The hull is built from a list of measured and predicted phases of these elements, in the same method. Most of those were relaxed by a learned potential and then loosely by DFT, which in a few left the potential's cell as it was.", "In our tests the cohesive energies of 22 transition metals missed by 0.4 eV per atom on average, and a compound carries its elements' errors in proportion.", "Our list of phases has no other structure of this formula, so none was compared.", "r²SCAN can choose the wrong magnetic order, or give one to a crystal that really has none."], "caution": "Some of these results are doubtful; see the notes after them.", "values": {"formation_energy_eV_per_atom": -0.673, "energy_above_hull_meV_per_atom": 109, "cohesive_energy_eV_per_atom": 3.84, "band_gap_eV": 1.12, "gap_is_direct": false, "least_direct_gap_eV": 1.35, "density_g_per_cm3": 6.44, "volume_Å3_per_atom": 11.02, "magnetic_order": "antiferromagnetic", "kind_of_order_is_decided_in_this_method": true, "net_moment_μB_per_formula_unit": 0.0, "formation_energy_with_spin_orbit_eV_per_atom": -0.664, "band_gap_with_spin_orbit_eV": 1.13, "dimensions_of_bonding": 3, "is_polar": false, "nearest_neighbours_Å": {"I–O": 1.92, "Rh–O": 2.01, "Co–O": 2.12}, "neighbours": {"Co": "6 O at 2.12 Å [CoO₆ octahedron, angles 87 to 93°]", "Rh": "6 O at 2.01 Å [RhO₆ octahedron, angles 81 to 95°]", "I": "6 O at 1.92 Å [IO₆ octahedron, angles 85 to 93°]", "O": "1 I at 1.92 Å, 1 Rh at 2.01 Å and 1 Co at 2.12 Å"}, "shortest_distances_of_other_pairs_Å": {"Co–Rh": 3.68}, "lowest_mixture_of_other_formulas": [{"formula": "Co(IO3)3", "space_group": "P6_3", "share_of_atoms": 0.481, "formation_energy_eV_per_atom": -0.451, "structure_is_by_analogy": true}, {"formula": "RhO2", "space_group": "P4_2/mnm", "share_of_atoms": 0.333, "formation_energy_eV_per_atom": -0.956, "structure_is_from": "the Materials Project"}, {"formula": "Co2O3", "space_group": "R-3c", "share_of_atoms": 0.185, "formation_energy_eV_per_atom": -1.325, "structure_is_by_analogy": true}], "energy_above_that_mixture_meV_per_atom": 109}, "structure": {"cell": {"a": 5.1, "c": 8.803}, "sites": [["Co", "2b", 0, 0, 0], ["Rh", "2c", "1/3", "2/3", 0.25], ["I", "2d", "2/3", "1/3", 0.25], ["O", "12i", 0.0137, 0.3548, 0.6308]], "relaxed_in": "r²SCAN", "before_relaxation": {"source": "a calculated one from the Alexandria database", "space_group": "P-31c", "cell": {"a": 5.177, "c": 8.974}, "sites": [["Co", "2b", 0, 0, 0], ["Rh", "2c", "1/3", "2/3", 0.25], ["I", "2d", "2/3", "1/3", 0.25], ["O", "12i", 0.0099, 0.3547, 0.6312]]}}, "notes_on_the_results": {"notes": ["Through its 6 O, Co shares corners with 6 Rh and 6 I. Through its 6 O, Rh shares edges with 3 I, and corners with 6 Co. Through its 6 O, I shares edges with 3 Rh, and corners with 6 Co.", "The formation energy is relative to ferromagnetic fcc Co (lower in r²SCAN than its usual form), fcc Rh, solid I₂ and O₂ molecules.", "The band gap is indirect, from a point near k = (0.56, −0.25, 0.2) to Γ. The least direct gap lies at Γ. Here k is in the reciprocal axes of the conventional cell.", "Without a U, the gap in r²SCAN of a compound with moments on an open d shell can be several times too narrow."]}, "run_times": {"relaxation_and_ground_state": ["The learned potential PET-OMat, first guess at the structure, which DFT may not use (18 atoms): 9 s on 4 vCPUs (Intel Xeon).", "r²SCAN single point, 6 runs: from 11 s (18 atoms, 48 k-points, light settings) to 56 s (36 atoms, 32 k-points, spin-polarised, light settings) on 4 vCPUs (Intel Xeon), summing to 2.4 min.", "r²SCAN single point, 6 runs (spin-polarised): from 17 s (18 atoms, 320 k-points) to 43 s (72 atoms, 16 k-points, light settings) on 16 vCPUs (Intel Xeon), summing to 2.6 min.", "r²SCAN relaxation (18 atoms, 144 k-points, spin-polarised, 6 steps): 15 s on 16 vCPUs (Intel Xeon).", "r²SCAN single point with band energies, 3 runs (18 atoms, 320 k-points, spin-polarised): from 22 s (bands at 25 k-points) to 24 s (bands at 21 k-points) on 16 vCPUs (Intel Xeon), summing to 69 s.", "r²SCAN single point with band energies (18 atoms, 48 k-points, bands at 15 k-points, spin-polarised): 21 s on 4 vCPUs (Intel Xeon).", "r²SCAN+SOC single point with band energies (18 atoms, 48 k-points, bands at 15 k-points): 28 s on 16 vCPUs (Intel Xeon).", "Together these used 82 vCPU-minutes."]}}